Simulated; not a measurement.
{"formula": "LiSr3IrO6", "space_group": "C2/c", "property": "surface energy and band edges", "of": {"face": "(0 0 1)", "terminations": ["Sr, with O at 0.14 Å beneath it as cut", "O, with LiSr at 0.21 Å beneath it as cut"]}, "method": {"name": "r²SCAN on a slab, with HSE06 for the band edges that are marked so", "program": "dft", "known_error": "Magnets with a gap are untested, and on ten faces of other crystals ionisation energies were on average 0.8 eV too low in r²SCAN and 0.4 eV off in HSE06, and up to 1.7 and 1.1 too low."}, "notes": ["The slab was started in the crystal's magnetic order, and no other was tried at the face.", "The band edges given are the crystal's own.", "The surface stress is rough: in our test on one face of a metal, it went from 0.8 to 1.9 N/m with the mesh and the thickness.", "The moments are sizes, for each element's outermost atoms, however deep those lie. Each is within a sphere whose radius is about 0.4 of its atom's shortest bond, so a change in that bond at the face changes the value by that alone.", "The cut breaks 22.6 Sr–O (2.45 to 2.77 Å), 4.5 Li–O (2.17 to 2.38 Å) and 2.3 Ir–O (2.01 Å) bonds per nm², for the two new faces together.", "The slab's two sides differ, so its energy and stress are their means, and any pair of numbers is in the order of the terminations.", "The slab's atoms weren't shaken in DFT, so any distortion that orders the orbitals at the face may have been missed. In our tests with a U on six faces whose ions have a choice of orbitals, shaking lowered two surface energies, by 12 and 23%.", "The slab is bare and stoichiometric. A learned potential (PET-OMat) chose its cut and starting positions, from which r²SCAN relaxed it, with its middle held. A reconstruction may have been missed.", "The values leave out spin–orbit coupling.", "The remaining notes are on the crystal's structure and ground state.", "The magnetic orders were compared without spin–orbit coupling, which is strong on Ir, and can change which is lowest.", "r²SCAN can choose the wrong magnetic order, or give one to a crystal that really has none."], "caution": "Some of these results are doubtful; see the notes after them.", "structure": {"cell": {"a": 9.163, "b": 9.646, "c": 6.757, "beta": 92.5}, "sites": [["Li", "4e", 0, 0.7391, 0.25], ["Sr", "4e", 0, 0.3924, 0.25], ["Sr", "8f", 0.1842, 0.0713, 0.3934], ["Ir", "4c", 0.25, 0.25, 0], ["O", "8f", 0.0721, 0.1524, 0.0553], ["O", "8f", 0.1297, 0.4138, 0.9137], ["O", "8f", 0.2264, 0.1843, 0.7184]], "relaxed_in": "r²SCAN", "starting_structure": "a calculated one from the Materials Project", "slab": {"atoms": 132, "thickness_A": 20.3, "surface_cell": {"a": 9.16, "b": 9.65, "gamma": 90.0}}}, "values": {"mean_surface_energy_J_per_m2": 1.2, "ionisation_energy_eV": [2.58, 3.68], "electron_affinity_eV": [2.21, 3.31], "ionisation_energy_hse06_eV": [2.97, 4.76], "electron_affinity_hse06_eV": [1.39, 3.17], "work_function_eV": [2.37, 3.47], "mean_tensile_surface_stress_averaged_over_directions_N_per_m": -0.2, "outer_atoms_move_out_from_slab_middle_A": [{"Sr": -0.19}, {"O": -0.15}], "moment_within_spheres_of_topmost_atoms_μB": [{"Ir": 0.7}, {"Ir": 0.86}], "their_moment_within_spheres_in_the_crystal_μB": [{"Ir": 0.8}, {"Ir": 0.8}]}, "ground_state": {"method": "r²SCAN", "program": "dft", "energy_above_hull_meV_per_atom": 0, "magnetic_order": "antiferromagnetic"}, "notes_on_the_results": {"notes": ["The slab has no gap. That may be because its faces have states of their own or charge passes between them, but also because its d or f electrons have filled other orbitals than in the crystal, so all its values are doubtful.", "HSE06 was run on a mesh that is coarse for a slab with no gap, so its band edges are less sure.", "HSE06 changes the step in potential across the face by 0.5 eV, far more than usual, so its band edges are less sure.", "The remaining notes are on the crystal's structure and ground state.", "The crystal's relaxation began in space group R-3c with 22 atoms in the primitive cell, and didn't keep that symmetry.", "Against the structure on which the magnetic orders were first compared, the lowest one's relaxation strains the crystal by up to 1.3% and shifts atoms by up to 0.11 Å.", "The ground state's band edges weren't searched for again with spin–orbit coupling, so its gap with that may be too wide.", "Without a U, the gap in r²SCAN of a compound with moments on an open d shell can be several times too narrow.", "By the formula's charges, its Ir has four 5d electrons, and in an octahedron spin–orbit coupling usually leaves such an ion with no moment (J = 0). So the real crystal may well have no moments on Ir, and no order of them. In our tests K₂OsBr₆ and Ba₂YIrO₆ kept their moments even with the coupling, though both are really non-magnetic (Warzanowski et al., doi:10.1103/PhysRevB.108.125120, 2023; and Hammerath et al., arXiv:1707.06027, 2017)."]}, "run_times": {"this_property": ["The learned potential PET-OMat, first guess at the structure, which DFT may not use (44 atoms): 9 s on 4 vCPUs (Intel Xeon).", "The learned potential PET-OMat, screening and relaxations of candidate slabs, 5 runs: from 2.5 min (at most 96 atoms, 1 face) to 16 min (at most 200 atoms, 9 faces) on 16 vCPUs (AMD EPYC), summing to 32 min.", "r²SCAN relaxation in a fixed cell, 8 runs (spin-polarised, cell with vacuum): from 4.3 min (132 atoms, 12 k-points, 4 steps) to 19 min (132 atoms, 18 k-points, 7 steps) on 16 vCPUs (AMD EPYC), summing to 74 min.", "r²SCAN single point, 16 runs (spin-polarised): from 30 s (44 atoms, 90 k-points) to 20 min (132 atoms, 36 k-points, cell with vacuum) on 16 vCPUs (AMD EPYC), summing to 88 min.", "r²SCAN single point, 2 runs (132 atoms, 40 k-points, spin-polarised, cell with vacuum): 8.9 to 20 min each on 32 vCPUs (AMD EPYC).", "r²SCAN single point with band energies, 3 runs (spin-polarised): from 16 s (44 atoms, 16 k-points, bands at 1 k-point) to 9.8 min (132 atoms, 20 k-points, bands at 17 k-points, cell with vacuum) on 16 vCPUs (AMD EPYC), summing to 10 min.", "r²SCAN single point with band energies (132 atoms, 40 k-points, bands at 17 k-points, spin-polarised, cell with vacuum): 20 min on 32 vCPUs (AMD EPYC).", "HSE06 single point with band energies (44 atoms, 16 k-points, bands at 3 k-points, spin-polarised): 63 s on 32 vCPUs (AMD EPYC).", "HSE06 single point (88 atoms, 6 k-points, spin-polarised, cell with vacuum): 15 min on 16 vCPUs (Intel Xeon).", "HSE06 single point, 2 runs (88 atoms, spin-polarised, cell with vacuum): 10 min (6 k-points) and 13 min (9 k-points) on 32 vCPUs (AMD EPYC).", "Together these used 98 vCPU-hours.", "These runs were for 3 cuts of its faces together."]}}